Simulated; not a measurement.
{"formula": "CaAgAuGa2", "space_group": "Imm2", "property": "electric field gradients and quadrupole couplings", "method": {"name": "r²SCAN", "program": "dft", "known_error": "These runs use's own PAW data, which differ from the ground state's."}, "notes": ["The gradients are for atoms at rest. Vzz is the tensor's principal value of largest size. A coupling is the size of eQVzz/h, for the isotope's tabulated quadrupole moment Q (Stone, IAEA, INDC(NDS)-0833, 2021). A site's number counts its element's sites in the structure's order.", "Spin–orbit coupling is left out, which can move the gradients at and beside Au. In our tests it moved some heavy elements' by next to nothing, and Bi's in Bi₂Se₃ by over half."], "caution": "Some of these results are doubtful; see the notes after them.", "values": {"sites": {"Ca": {"Vzz_1e21_V_per_m2": 1.47, "asymmetry": 0.58, "isotope": "43Ca", "quadrupole_coupling_size_MHz": 1.45, "highest_NQR_line_MHz": 0.3}, "Ag": {"Vzz_1e21_V_per_m2": 1.71, "asymmetry": 0.87}, "Au": {"Vzz_1e21_V_per_m2": 16.6, "asymmetry": 0.59, "Vzz_axis": "along a", "isotope": "197Au", "quadrupole_coupling_size_MHz": 220, "highest_NQR_line_MHz": 116}, "Ga1": {"Vzz_1e21_V_per_m2": 1.65, "asymmetry": 0.97, "isotope": "69Ga", "quadrupole_coupling_size_MHz": 6.84, "highest_NQR_line_MHz": 3.92}, "Ga2": {"Vzz_1e21_V_per_m2": 1.75, "asymmetry": 0.9, "isotope": "69Ga", "quadrupole_coupling_size_MHz": 7.22, "highest_NQR_line_MHz": 4.07}}}, "structure": {"cell": {"a": 4.209, "b": 4.337, "c": 11.246}, "sites": [["Ca", "2a", 0, 0, 0], ["Ag", "2b", 0, 0.5, 0.2624], ["Au", "2a", 0, 0, 0.6018], ["Ga", "2a", 0, 0, 0.3806], ["Ga", "2b", 0, 0.5, 0.7423]], "relaxed_in": "r²SCAN", "starting_structure": "a calculated one from the Alexandria database"}, "ground_state": {"method": "r²SCAN", "program": "dft", "energy_above_hull_meV_per_atom": 63, "magnetic_order": "none"}, "notes_on_the_results": {"notes": ["By Löwdin's projections in the DFT code, Au's d orbitals hold 9.65 electrons, and dxy + dx²−y² − (dxz + dyz)/2 − dz² is −0.05, with z along the axis of Vzz. These counts move charge from anions to cations, so they compare only between sites with like neighbours, and to about 0.03 electron. A positive imbalance makes Vzz more positive, but uneven p orbitals, which aren't counted, often outweigh it.", "The gradient at Au is less sure than the known error says. Those of linear gold(I) were 11 to 38% too small, and those of square-planar gold(III) up to 1.9 mm/s off, most of all where the measured one is near zero.", "At Ca, Ag, Ga1 and Ga2, a coarser mesh of k-points may change the gradient by up to a quarter, or by 0.04 × 10²¹ V/m² where it is small.", "Where the asymmetry is near 1, Vzz's sign and axis say little."]}, "run_times": {"this_property": ["r²SCAN single point with electric field gradients (5 atoms, 3,840 k-points): 69 s on 4 vCPUs (Intel Xeon).", "r²SCAN single point with electric field gradients on a coarser k-mesh as a check (5 atoms, 1,920 k-points): 58 s on 4 vCPUs (Intel Xeon).", "r²SCAN single point (5 atoms, 864 k-points): 34 s on 4 vCPUs (AMD EPYC).", "Together these used 11 vCPU-minutes."]}}